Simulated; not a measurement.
{"material": "rutile TiO₂ with 4 Ga for Ti and 2 O vacancies in 8 formula units, in the lowest arrangement found, stress-free", "wanted": "its energy against competing phases", "series": ["rutile TiO₂ with 4 M for Ti and 2 O vacancies in 8 formula units, in the lowest arrangement found, stress-free: M changes", "rutile TiO₂ with n times 2 Ga for Ti and 1 O vacancy, in the lowest arrangement found, stress-free: the share changes", "rutile TiO₂ with 4 Ga for Ti in 8 formula units, made neutral, in the lowest arrangement found, stress-free: what makes it neutral changes"], "method": "Plane-wave PAW DFT in VASP 6.6.1 (a patched build, r10 and r13), at 0 K and without spin, in a neutral periodic cell, Ti₄Ga₄O₁₄. It has a cutoff of 600 eV, mostly the GW potentials, a correction for Pulay stress, and 16 k-points, moved a quarter of a step off Γ. The learned potential PET-MAD relaxed all 228 distinct arrangements of the added and missing atoms. It then searched for distortions from 222 shaken starts, and PBEsol relaxed its lowest 6 minima and went on from the lowest. The arrangements had two searches, of which the second and longer favoured symmetric ones, and replaced the first only if PBEsol put it 3 meV per formula unit lower. As the cell repeats, its added Ga atoms form an endless network of sites under 4.7 Å apart. Each functional relaxed the atoms and the lattice itself, and went on downhill wherever a vibration at Γ was unstable, alone or with a strain, whose stiffness was taken from the learned potential. So only distortions with this cell's period were tried. Each other phase has its own search and relaxations, in a cell and on a k-mesh of its own. The α-PbO₂-type and brookite cells had no test of their vibrations in DFT. HSE06's energies are for the r²SCAN+rVV10 structures, as PBEsol's on a fine k-mesh plus the hybrid's change from it on a coarse one.", "definitions": "A formula unit is that of the undoped host, TiO₂, with its share of any added or missing atoms. Energies have no zero-point or thermal part, and no surfaces. A cell's framework is the bonds of the cations on Ti's sites, up to 1.3 times each one's mean length. The cell counts as its phase while it keeps most of the ideal framework's bonds, gains few others, and keeps roughly its shape, so it may be tilted, distorted, or rebuilt around a dopant. Coordinations are Hoppe's effective ones.", "known_errors": ["Against measurements, where the first method is judged by marks that were set beforehand.", "The enthalpy from undoped rutile to anatase, brookite and α-PbO₂-type TiO₂, in r²SCAN+rVV10, PBEsol, the LDA and HSE06: 3 changes are off by 169%, 287%, 240% and 305% of their mean size (mark 50%); the sign is right in 0, 0, 0 and 0 of 3 (mark 100%). That misses.", "Every method here puts undoped anatase, brookite and α-PbO₂-type TiO₂ below rutile, though all three are measured to lie above it.", "In four cases, finer k-meshes moved these energies by up to 1.5 meV per formula unit (6% of that difference), and HSE06's by up to 4 meV (1% of that one).", "A doped cell is one arrangement, and not an average over them. So the arrangement, and the cell's shape, can decide the sign of a change, and of a trend with the share.", "The learned potential slightly favours polar forms. Of the first 135 cells that were searched again from another seed, two ended lower, by 1 and 4 meV per formula unit. "], "doubts": ["Some of these results are doubtful; see the notes after them."], "the anatase phase's energy over the rutile one's, in meV per formula unit": {"r²SCAN+rVV10": -204.1, "PBEsol": -204.9, "LDA": -201.5, "HSE06": -226.7, "methods_agree_on_the_sign": "yes"}, "the α-PbO₂-type phase's energy over the rutile one's, in meV per formula unit": {"r²SCAN+rVV10": -221.9, "PBEsol": -188.5, "LDA": -216.1, "HSE06": -173.6, "methods_agree_on_the_sign": "yes"}, "the brookite phase's energy over the rutile one's, in meV per formula unit": {"r²SCAN+rVV10": -121.1, "PBEsol": -133.3, "LDA": -118.1, "HSE06": -183.6, "methods_agree_on_the_sign": "yes"}, "changes": {"from": "rutile TiO₂, stress-free", "the anatase phase's energy over the rutile one's, in meV per formula unit": {"r²SCAN+rVV10": -199.8, "PBEsol": -142.1, "LDA": -166.9, "HSE06": -135.4, "methods_agree_on_the_sign": "yes"}, "the α-PbO₂-type phase's energy over the rutile one's, in meV per formula unit": {"r²SCAN+rVV10": -195.3, "PBEsol": -166.1, "LDA": -187.6, "HSE06": -167.4, "methods_agree_on_the_sign": "yes"}, "the brookite phase's energy over the rutile one's, in meV per formula unit": {"r²SCAN+rVV10": -105.4, "PBEsol": -92.0, "LDA": -86.7, "HSE06": -142.8, "methods_agree_on_the_sign": "yes"}}, "each_phase_in_r²SCAN+rVV10": {"rutile": {"space_group": "P1", "a_b_c_A": [4.51, 4.589, 3.008], "volume_per_formula_unit_A3": 31.12, "mean_bond_A_and_coordination": {"Ti": [1.93, 5.4], "Ga": [1.908, 4.7]}, "framework's_bonds": {"ideal": 42, "lost": 0, "new": 0}, "largest_shift_from_an_ideal_site_A": 0.56, "HSE06_gap_eV": 3.98}, "anatase": {"space_group": "P1", "a_b_c_A": [3.749, 3.371, 10.041], "volume_per_formula_unit_A3": 31.72, "mean_bond_A_and_coordination": {"Ti": [1.922, 5.1], "Ga": [1.883, 4.5]}, "framework's_bonds": {"ideal": 42, "lost": 4, "new": 5}, "largest_shift_from_an_ideal_site_A": 1.45, "HSE06_gap_eV": 4.59}, "α-PbO₂-type": {"space_group": "P-1", "a_b_c_A": [4.655, 5.119, 4.999], "volume_per_formula_unit_A3": 28.87, "mean_bond_A_and_coordination": {"Ga": [1.906, 4.6], "Ti": [1.946, 5.7]}, "framework's_bonds": {"ideal": 42, "lost": 0, "new": 2}, "largest_shift_from_an_ideal_site_A": 0.87, "HSE06_gap_eV": 4.47}, "brookite": {"space_group": "P2_1", "a_b_c_A": [9.645, 5.49, 5.131], "volume_per_formula_unit_A3": 33.77, "mean_bond_A_and_coordination": {"Ga": [1.835, 3.9], "Ti": [1.944, 5.8]}, "framework's_bonds": {"ideal": 42, "lost": 2, "new": 0}, "largest_shift_from_an_ideal_site_A": 0.94, "HSE06_gap_eV": 4.17}}, "notes_on_the_results": {"doubts": ["From some starts the learned potential relaxed the rutile cell into another structure, which it put about 154 meV per formula unit lower, so that cell is probably only metastable.", "From some starts the learned potential relaxed the anatase cell into another structure, which it put about 64 meV per formula unit lower, so that cell is probably only metastable.", "The anatase cell is partly rebuilt, since its framework has 5 bonds that the ideal phase lacks.", "From some starts the learned potential relaxed the α-PbO₂-type cell into another structure, which it put about 87 meV per formula unit lower, so that cell is probably only metastable.", "The α-PbO₂-type cell is partly rebuilt, since its framework has 2 bonds that the ideal phase lacks."]}, "run_times": ["a search with the learned potential PET-MAD, 4 runs (22 atoms): 198 to 344 s each on 16 vCPUs (AMD EPYC, Intel Xeon).", "a search with the learned potential PET-MAD, 4 runs (22 atoms): 190 to 777 s each on 32 vCPUs (AMD EPYC).", "PBEsol relaxation in VASP, 20 runs (22 atoms): 47 to 445 s each on 16 vCPUs (AMD EPYC, Intel Xeon).", "PBEsol forces on displaced atoms in VASP, 14 runs (22 atoms): 738 to 2,152 s each on 16 vCPUs (AMD EPYC, Intel Xeon).", "r²SCAN+rVV10 relaxation in VASP, 5 runs (22 atoms): 477 to 1,523 s each on 16 vCPUs (AMD EPYC, Intel Xeon).", "PBEsol permittivity and Born charges by perturbation theory in VASP, 3 runs (22 atoms): 550 to 1,044 s each on 16 vCPUs (AMD EPYC, Intel Xeon).", "r²SCAN+rVV10 forces on displaced atoms in VASP, 12 runs (22 atoms): 890 to 1,996 s each on 16 vCPUs (AMD EPYC, Intel Xeon).", "r²SCAN+rVV10 forces on a crystal that slides across the grid in VASP, 10 runs (22 atoms): 423 to 1,420 s each on 16 vCPUs (AMD EPYC, Intel Xeon).", "r²SCAN+rVV10 relaxation under constant forces in VASP, 2 runs (22 atoms): 1,169 to 1,209 s each on 16 vCPUs (AMD EPYC).", "r²SCAN+rVV10 levels on a fine mesh in VASP (22 atoms): 678 s on 16 vCPUs (AMD EPYC).", "PBEsol relaxation under constant forces in VASP, 2 runs (22 atoms): 218 to 324 s each on 16 vCPUs (AMD EPYC, Intel Xeon).", "PBEsol levels on a fine mesh in VASP, 5 runs (22 atoms): 167 to 294 s each on 16 vCPUs (AMD EPYC, Intel Xeon).", "LDA relaxation in VASP, 4 runs (22 atoms): 62 to 303 s each on 16 vCPUs (AMD EPYC, Intel Xeon).", "LDA forces on displaced atoms in VASP, 7 runs (22 atoms): 97 to 919 s each on 16 vCPUs (AMD EPYC, Intel Xeon).", "LDA permittivity and Born charges by perturbation theory in VASP (22 atoms): 786 s on 16 vCPUs (AMD EPYC).", "LDA relaxation under constant forces in VASP, 2 runs (22 atoms): 146 to 290 s each on 16 vCPUs (AMD EPYC, Intel Xeon).", "LDA levels on a fine mesh in VASP (22 atoms): 278 s on 16 vCPUs (AMD EPYC).", "HSE06 single point in VASP, 4 runs (22 atoms): 429 to 550 s each on 32 vCPUs (AMD EPYC, Intel Xeon).", "dielectric-dependent hybrid single point in VASP (22 atoms): 479 s on 32 vCPUs (AMD EPYC).", "a relaxation with the learned potential PET-MAD, 3 runs (22 atoms): 32 to 35 s each on 8 vCPUs (Intel Xeon)."]}